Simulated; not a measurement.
{"formula": "SiC", "space_group": "P6_3mc", "property": "vacancy", "of": {"defect": "C vacancy", "charge": 0}, "method": {"name": "r²SCAN supercell, relaxed in a fixed cell", "program": "our DFT code", "known_error": "In 25 pure metals the vacancy's energy was 0.3 eV from the measured one on average and up to 1.1 eV off, and five vacancies other than O's in compounds with a gap were 0.2 to 1.1 eV too low; no alloy or metallic compound was checked, and of magnetic compounds only two oxides, whose O vacancies were 0.3 and 0.9 eV too high."}, "notes": ["It is in a supercell of 96 atoms that repeats every 10.1 Å.", "In the compound the chemical potential of C is at most its element's, and wherever it is lower, the vacancy costs less by as much.", "Only the neutral defect was calculated, though in a crystal with a gap a charged one may cost less.", "The remaining notes are on the crystal's structure and ground state.", "The gap in r²SCAN is typically 20 to 30% too narrow, by our tests."], "caution": "The crystal's structure or ground state is in some doubt; see the notes after the results.", "values": {"formation_energy_with_its_atom_put_in_its_element_eV": 5.07, "the_same_with_no_atom_moved_eV": 5.49, "element_as": "graphite (space group P6_3/mmc)", "change_of_net_moment_muB": 0.0}, "structure": {"cell": {"a": 3.075, "c": 5.048}, "sites": [["Si", "2b", "1/3", "2/3", 0], ["C", "2b", "1/3", "2/3", 0.3758]], "relaxed_in": "r²SCAN", "starting_structure": "a measured one from the Crystallography Open Database"}, "ground_state": {"method": "r²SCAN", "program": "our DFT code", "energy_above_hull_meV_per_atom": 0, "magnetic_order": "none"}, "notes_on_the_results": {"notes": ["Relaxing moves the nearest atoms: 4 Si by 0.05 Å inwards on average.", "The crystal's gap in r²SCAN is 2.65 eV, and the vacancy leaves 2.0 electrons in it, about 1.0 eV above the valence band. Its empty levels lie down to about 0.2 eV under the conduction band.", "A learned potential (PET-OMat) gave DFT its first guess, and found no other low minimum by pushing the atoms around this vacancy. DFT also started with the vacancy's four neighbours drawn together in two pairs. That gave the lowest form. In it the two shortest distances between those neighbours are 2.75 to 2.76 Å and the other four 3.08 to 3.15 Å, against 3.08 to 3.09 Å in the crystal. Such a search can miss a still lower form. Also relaxed: the same site from its first guess, 0.14 eV higher (its largest move is Si's 0.17 Å and its highest filled level lies about 1.3 eV above the valence band).", "The remaining notes are on the crystal's structure and ground state.", "Another structure of this formula is level with the crystal within the error of its estimate. The estimate rests on a stored DFT result in VASP's r²SCAN, shifted by a fit to the scale of our DFT code's r²SCAN. Only the shift depends on a structure that a learned potential relaxed."]}, "run_times": {"this_property": ["The learned potential PET-OMat, relaxations of a supercell with a vacancy (95 atoms, 1 defect position): 69 s on 16 vCPUs (AMD EPYC).", "Our DFT code, r²SCAN relaxation in a fixed cell, 5 runs (2×2×2 k-mesh): from 21 s (95 atoms, 8 steps) to 63 s (95 atoms, spin-polarised, 6 steps) on 16 vCPUs, summing to 2.8 min.", "Our DFT code, r²SCAN relaxation in a fixed cell (95 atoms, 2×2×2 k-mesh, 7 steps): 53 s on 4 vCPUs (Intel Xeon).", "Our DFT code, r²SCAN single point, 6 runs (95 atoms, spin-polarised): from 18 s (2×2×2 k-mesh) to 66 s (3×3×3 k-mesh) on 16 vCPUs (AMD EPYC), summing to 3.5 min.", "Our DFT code, r²SCAN single point, 8 runs: from 5 s (4 atoms, 192 k-points) to 3.2 min (95 atoms, 2×2×2 k-mesh, spin-polarised) on 4 vCPUs, summing to 11 min.", "Together these used 2.8 vCPU-hours.", "Its runs, timed or not, include those on the perfect crystal, but not any shared ones behind its element's energy."]}}